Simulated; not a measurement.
{"material": "amorphous Si₂₂Se₆₈S₁₀", "family": "selector and phase-change alloys", "design": {"base": "Se", "second": "S", "second_percent": 10, "third": "Si", "third_percent": 22, "fourth": null, "fourth_percent": 0}, "nominal_atomic_percent": {"S": 10.0, "Se": 68.0, "Si": 22.0}, "method": "One cell of this glass, which learned potentials quenched from the melt and DFT then relaxed. One cell's values scatter about the glass's. The melts were cooled under a load, which was chosen to bring six trial glasses near their measured densities. So fast a quench leaves more disorder than a real glass has, and the composition may really crystallise or unmix. VASP then calculated the cells in r²SCAN+rVV10 at one k-point, without spin. A cell counts as relaxed if no force is over 0.15 eV/Å. A learned potential proposes how the ions follow a strain or a field, and directions in which it slides are pinned. That can leave one cell's modulus a fifth too high. The moduli are Voigt's averages, an upper bound. Neighbours are counted within 0.4 Å of the sum of their covalent radii but not across four-membered rings, and their means are over the atoms. The mean bond length averages each kind of bond's median. The formation energy is from the elements' crystals and molecules, whose runs had their own cutoff and k-meshes, with no correction. The electrons' responses are plain r²SCAN's. The spectrum is of independent electrons on a finer mesh, with the empty bands raised by HSE06's shift. Tauc's line is fitted where α is 100,000 to 400,000 per cm. The index is at 1550 nm, from that spectrum alone. The index leaves out the defects' absorption, below the Tauc gap or under 0.25 eV in r²SCAN. A nearly gapless cell's index can be a fifth from the others'.", "check_against_measurements": {"summary": "Against measurements on chalcogenide films and glasses, this method's mean error, and its root-mean-square error in a change, were: density 3% low and 4% (32 cases, and 1 with no value); Young's modulus 14% low and 20% (32 cases); index 7% high and 11% (18 cases); dielectric constant κ 4% high and 24% (8 cases, and 2 with no value); Tauc gap 22% low and 29% (27 cases). Over amorphous materials of all sorts, they were 1% high and 2% for 50 bond lengths, and 1% high and 13% for 53 coordination numbers. Between like materials the Tauc gap did no better than predicting no change. There were too few cases to judge dielectric constant κ. No formation energy or thermal conductivity was compared.", "properties": {"density": {"bar": "met", "least_change_taken_as_resolved": "10%"}, "Young's modulus": {"bar": "missed, with an error in a change of 20%, against a bar of 13% and 44% for predicting no change", "least_change_taken_as_resolved": "22%"}, "refractive index": {"bar": "missed, with an error in a change of 11%, against a bar of 3.5% and 22% for predicting no change", "least_change_taken_as_resolved": "13%"}, "mean bond length": {"bar": "missed, with an error in a change of 2.7% among films, against a bar of 2% and 22% for predicting no change", "least_change_taken_as_resolved": "4%"}, "mean coordination number": {"bar": "missed, with an error in a change of 13% (15% among films), against a bar of 10% and 69% for predicting no change", "least_change_taken_as_resolved": "17%"}}, "failed": {"Tauc gap, between like materials": "an error in a change of 29%, against a bar of 9% and 24% for predicting no change"}}, "atoms_in_the_cell": {"S": 10, "Se": 68, "Si": 22}, "density_g_per_cm3": 3.428, "mean_coordination": 2.44, "mean_bond_length_angstrom": 2.287, "formation_energy_ev_per_atom": -0.278, "static_dielectric_constant": 5.833, "refractive_index": 2.177, "tauc_gap_ev": 1.893, "electronic_dielectric_constant": 4.79, "hse06_gap_between_levels_at_gamma_ev": 2.127, "failures": ["It gave no elastic constants. They came out unstable, which this method's noise can cause."], "structure_from_the_learned_potential": {"cubic_cell_side_angstrom": 14.425, "positions_angstrom": {"S": [[4.265, 5.856, 9.432], [9.284, 2.23, 9.683], [5.701, 3.804, 4.231], [11.57, 7.919, 7.81], [8.88, 4.786, 0.28], [8.445, 12.916, 1.537], [7.032, 0.797, 5.378], [12.749, 1.181, 7.471], [3.846, 1.159, 5.819], [8.535, 1.937, 2.275]], "Se": [[7.213, 8.196, 10.475], [5.081, 13.205, 3.105], [9.522, 8.466, 10.757], [11.283, 14.363, 0.512], [0.434, 8.449, 7.824], [4.147, 9.029, 11.447], [1.336, 13.738, 7.541], [9.66, 6.44, 5.381], [11.456, 0.286, 4.192], [1.646, 10.139, 9.029], [6.161, 3.347, 7.742], [13.791, 14.238, 4.372], [10.016, 3.04, 6.129], [0.371, 13.648, 9.718], [7.937, 13.484, 10.423], [12.058, 5.727, 10.476], [4.481, 14.105, 14.033], [1.181, 1.321, 0.351], [12.006, 3.697, 1.937], [6.228, 14.397, 8.979], [0.499, 7.88, 11.761], [2.312, 13.796, 0.701], [6.764, 9.714, 8.667], [3.394, 6.184, 2.999], [4.17, 13.77, 9.794], [1.605, 8.376, 5.88], [12.378, 9.642, 14.315], [2.209, 10.25, 3.028], [2.846, 4.621, 6.454], [12.399, 4.231, 8.664], [11.851, 6.28, 13.956], [12.547, 10.473, 10.498], [3.206, 0.99, 11.21], [5.715, 2.781, 11.213], [14.31, 5.328, 4.165], [10.355, 10.798, 13.815], [3.437, 5.247, 12.64], [14.3, 0.843, 12.766], [1.21, 10.63, 5.074], [11.062, 2.728, 12.749], [0.765, 5.14, 0.515], [1.283, 11.232, 12.472], [12.608, 11.961, 7.183], [13.397, 2.885, 12.27], [11.366, 13.779, 10.637], [7.563, 10.646, 4.717], [9.843, 8.47, 6.547], [7.06, 4.683, 11.704], [2.337, 2.767, 9.88], [13.353, 7.136, 2.984], [11.666, 11.367, 2.833], [2.233, 2.879, 3.304], [5.901, 6.873, 6.355], [6.45, 7.256, 14.012], [2.92, 8.522, 0.262], [4.937, 12.252, 12.777], [8.09, 9.908, 2.519], [13.398, 11.259, 1.231], [4.38, 9.491, 3.625], [4.996, 8.687, 7.588], [8.033, 1.29, 13.45], [6.071, 10.715, 14.251], [4.967, 12.187, 6.447], [8.87, 5.476, 8.59], [7.952, 7.607, 2.502], [9.55, 13.864, 7.208], [10.115, 7.034, 3.194], [5.619, 3.696, 0.684]], "Si": [[10.478, 6.912, 9.341], [9.638, 0.128, 9.347], [9.088, 0.419, 0.858], [4.908, 8.865, 13.585], [7.775, 2.98, 0.549], [3.656, 4.36, 4.332], [5.426, 11.346, 4.368], [3.966, 4.144, 10.689], [1.53, 4.932, 2.625], [2.192, 9.134, 12.636], [4.82, 5.179, 7.484], [5.646, 2.342, 5.792], [13.093, 5.599, 1.302], [10.921, 4.24, 0.013], [10.973, 0.993, 6.315], [5.605, 5.214, 13.358], [13.709, 13.886, 6.612], [12.817, 12.466, 9.385], [0.288, 9.976, 10.848], [5.231, 14.079, 5.204], [10.463, 12.311, 1.125], [10.203, 3.635, 8.329]]}}, "structure_relaxed_by_dft": {"cubic_cell_side_angstrom": 14.512, "positions_angstrom": {"S": [[4.297, 5.831, 9.486], [9.336, 2.232, 9.771], [5.693, 3.753, 4.207], [11.55, 7.91, 7.734], [9.002, 4.823, 0.173], [8.552, 13.045, 1.582], [7.052, 0.771, 5.37], [12.805, 1.202, 7.621], [3.863, 1.109, 5.806], [8.719, 2.012, 2.226]], "Se": [[7.247, 8.325, 10.551], [5.131, 13.213, 3.121], [9.568, 8.61, 10.671], [11.381, 14.423, 0.419], [0.341, 8.612, 7.874], [4.195, 9.119, 11.516], [1.311, 13.851, 7.756], [9.384, 6.398, 5.478], [11.569, 0.271, 4.312], [1.622, 10.259, 9.095], [6.193, 3.326, 7.719], [13.9, 14.36, 4.54], [10.124, 3.087, 6.207], [0.26, 13.769, 9.881], [7.961, 13.536, 10.434], [12.076, 5.818, 10.528], [4.521, 14.168, 14.194], [1.206, 1.328, 0.403], [12.148, 3.791, 1.88], [6.281, 14.507, 9.004], [0.535, 7.957, 11.839], [2.329, 13.887, 0.761], [6.712, 9.75, 8.696], [3.458, 6.201, 3.016], [4.206, 13.859, 9.759], [1.525, 8.476, 5.944], [12.445, 9.67, 14.479], [2.231, 10.282, 3.058], [2.871, 4.551, 6.478], [12.416, 4.3, 8.744], [11.984, 6.327, 13.942], [12.625, 10.536, 10.658], [3.234, 0.9, 11.26], [5.861, 2.8, 11.198], [14.369, 5.507, 4.104], [10.381, 10.785, 14.032], [3.508, 5.192, 12.724], [14.462, 0.85, 12.875], [1.159, 10.706, 5.063], [11.204, 2.741, 12.794], [0.821, 5.245, 0.497], [1.348, 11.31, 12.542], [12.658, 12.062, 7.3], [13.531, 2.847, 12.257], [11.328, 13.77, 10.746], [7.633, 10.681, 4.748], [9.742, 8.442, 6.578], [7.116, 4.716, 11.763], [2.405, 2.726, 9.975], [13.42, 7.297, 2.874], [11.868, 11.563, 2.842], [2.149, 2.951, 3.346], [5.851, 6.885, 6.41], [6.511, 7.302, 14.031], [2.978, 8.601, 0.254], [4.98, 12.335, 12.889], [8.255, 9.967, 2.568], [13.523, 11.358, 1.169], [4.398, 9.509, 3.695], [4.937, 8.698, 7.655], [8.098, 1.286, 13.529], [6.137, 10.784, 14.331], [5.024, 12.228, 6.474], [8.867, 5.488, 8.694], [7.962, 7.673, 2.451], [9.6, 13.994, 7.264], [9.97, 6.825, 3.277], [5.76, 3.758, 0.719]], "Si": [[10.5, 6.972, 9.337], [9.673, 0.134, 9.418], [9.197, 0.439, 0.841], [4.966, 8.927, 13.648], [7.915, 3.021, 0.509], [3.666, 4.358, 4.339], [5.481, 11.358, 4.4], [4.052, 4.113, 10.748], [1.536, 5.029, 2.624], [2.243, 9.198, 12.711], [4.818, 5.152, 7.527], [5.651, 2.303, 5.777], [13.213, 5.708, 1.246], [11.056, 4.294, 14.453], [11.064, 1.032, 6.422], [5.676, 5.232, 13.446], [13.777, 13.996, 6.783], [12.841, 12.52, 9.512], [0.312, 10.065, 10.938], [5.26, 14.114, 5.21], [10.562, 12.411, 1.148], [10.23, 3.662, 8.422]]}}, "run_times": ["melt and quench on a learned NEP in LAMMPS, and an anneal on PET-MAD-S 1.6, 6 runs (100 atoms): 788 to 1,282 s each on 4 vCPUs (AMD EPYC, Intel Xeon).", "r²SCAN+rVV10 relaxation in VASP, 6 runs (100 atoms): 530 to 3,357 s each on 16 vCPUs (AMD EPYC).", "r²SCAN response to a field in VASP, 4 runs (100 atoms): 2,093 to 3,296 s each on 16 vCPUs (AMD EPYC).", "r²SCAN+rVV10 force constants in VASP, 4 runs (100 atoms): 604 to 862 s each on 16 vCPUs (AMD EPYC).", "r²SCAN+rVV10 elastic constants in VASP, with no result, 2 runs: 1,270 to 1,525 s each on 16 vCPUs (AMD EPYC).", "HSE06 levels in VASP, 4 runs (100 atoms): 195 to 297 s each on 16 vCPUs (AMD EPYC).", "r²SCAN optical spectrum in VASP, 4 runs (100 atoms): 549 to 1,183 s each on 16 vCPUs (AMD EPYC, Intel Xeon).", "r²SCAN+rVV10 elastic constants in VASP, 4 runs (100 atoms): 845 to 1,813 s each on 16 vCPUs (AMD EPYC, Intel Xeon)."]}